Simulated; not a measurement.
{"formula": "Bi6ZnO7(PO4)2", "space_group": "C2", "property": "point defect", "of": {"defect": "Zn on Bi's site", "site": ["Bi", "4c", 0.0278, 0.543, 0.7444]}, "method": {"name": "r²SCAN supercell at one k-point, searched from several starting structures in PBEsol, relaxed in VASP, given its energies by single points in our DFT code, corrected for its size, and set against HSE06's band edges", "program": "VASP 6.6.1 for the supercells' structures, with our DFT code for their energies, our DFT code for the band edges and the permittivity, and pydefect 0.10.1 for the correction", "known_error": "This sort of defect wasn't checked systematically, but donors' levels deeper than 0.1 eV were 0.4 eV from measured ones on average, and anion vacancies' 0.6 eV; formation energies were 0.5 eV off for Schottky and Frenkel pairs, nearly all in halides, and a like calculation of neutral oxygen vacancies was 0.8 eV off. All those tests but the oxygen vacancies' had VASP's energies for the supercells, and not our DFT code's. The cells weren't relaxed again in our DFT code, which would usually change the energies only slightly."}, "notes": ["Only the nearest neighbours are listed, so longer bonds may be left out. In such a compound of Bi, HSE06's gap may be too wide as well as too narrow, and the levels' depths err with it. The edges' error also passes into the formation energies of charged states, and of those with a shallow or localised carrier.", "The remaining notes are on the crystal's structure and ground state.", "With spin–orbit coupling a gap in r²SCAN is usually too narrow, so it needn't be nearer the real one than the gap without."], "caution": "Some of these results are doubtful; see the notes after them.", "values": {"host_band_gap_eV": 4.06, "stable_charges": null, "transition_levels": [{"charges": "+2/+1", "above_valence_band_eV": null, "below_conduction_band_eV": null}, {"charges": "+1/-1", "above_valence_band_eV": null, "below_conduction_band_eV": null}], "formation_energy_with_fermi_level_at_valence_band_top_eV": {"+2": null, "+1": null, "-1": 3.19}, "formation_energy_with_fermi_level_in_mid_gap_eV": 1.17, "growth_for_these_energies": {"favours_the_defect": "most", "chemical_potentials_from_elements_at_0_K_eV": {"Zn": -2.17, "Bi": -1.73}, "in_equilibrium_with": ["O₂ gas at 1000 K and 1 bar", "solid ZnO from the Materials Project", "solid BiPO₄ from the Materials Project"]}, "opposite_growth": {"chemical_potentials_from_elements_at_0_K_eV": {"Zn": -1.5, "Bi": 0.0}, "in_equilibrium_with": ["elemental Bi", "solid Bi₃O₃(PO₄) (structure by analogy)", "solid Bi₂₄O₃₃(PO₄)₂ (structure by analogy)"], "adds_to_formation_energy_eV": 1.05}, "unpaired_electrons": {"+2": null, "+1": 0, "-1": 0}}, "structure": {"cell": {"a": 15.232, "b": 5.456, "c": 17.123, "beta": 104.6}, "sites": [["Bi", "4c", 0.0219, 0, 0.4039], ["Bi", "4c", 0.0278, 0.543, 0.7444], ["Bi", "4c", 0.0709, 1.0072, 0.924], ["Bi", "4c", 0.0958, 0.5032, 0.0881], ["Bi", "4c", 0.1429, 0.0201, 0.244], ["Bi", "4c", 0.2083, 0.4855, 0.3904], ["Zn", "4c", 0.1893, 0.9761, 0.77], ["P", "4c", 0.1389, 0.4371, 0.5754], ["P", "4c", 0.2163, 0.4667, 0.8979], ["O", "2a", 0, 0.26, 0], ["O", "2a", 0, 0.7502, 0], ["O", "4c", 0.0229, 0.7373, 0.1612], ["O", "4c", 0.0327, 0.2333, 0.1595], ["O", "4c", 0.0516, 0.3837, 0.6044], ["O", "4c", 0.0688, 0.911, 0.7099], ["O", "4c", 0.0924, 0.7201, 0.3375], ["O", "4c", 0.0944, 0.2102, 0.3365], ["O", "4c", 0.1409, 0.2719, 0.5026], ["O", "4c", 0.1438, 0.7087, 0.5553], ["O", "4c", 0.1754, 0.6945, 0.8462], ["O", "4c", 0.176, 0.4502, 0.9706], ["O", "4c", 0.1808, 0.2386, 0.8438], ["O", "4c", 0.1795, -0.0239, 0.0835], ["O", "4c", 0.2063, 0.4034, 0.2646], ["O", "4c", 0.2222, 0.3598, 0.6449]], "relaxed_in": "r²SCAN", "starting_structure": "a calculated one from the Materials Project"}, "ground_state": {"method": "r²SCAN", "program": "our DFT code", "energy_above_hull_meV_per_atom": 0, "magnetic_order": "none"}, "notes_on_the_results": {"notes": ["Charges from +3 to −1 were calculated, in a supercell of 144 atoms whose images lie 11.2 Å apart. There, at one mean-value k-point, away from Γ, VASP relaxed 19 defect structures with PBEsol, and then, with r²SCAN, the best at each charge that the defect held. A relaxation stops, often at its first step in the second functional, once it is predicted to gain under 4 meV more in the first or 8 meV in the second, and that gain is counted. One that runs out of steps may have up to 50 meV left. The size correction (after Kumagai and Oba) uses a static permittivity of 20 to 38 by axis. Of three sites it is on the one that is lowest at a charge of −1, by 0.02 and 0.03 eV in PBEsol. Its other charges were started only there, and on another site its levels may differ. Of the six sites that Bi has, only three were calculated.", "Aligned by the mean electrostatic potential, HSE06's valence-band top lies 0.60 eV below r²SCAN's, and its conduction-band bottom 0.22 eV above r²SCAN's, whose gap is 3.24 eV with the supercell's settings. These values leave out spin–orbit coupling, which narrows the ground state's gap by 0.39 eV. Unless it is said below, a deep level stays put while those edges move, so its depth changes by that edge's shift.", "The formation energies and levels are from single points in our DFT code with r²SCAN, at the same k-point, on the structures that VASP relaxed: the perfect cell's and the defect's at charges of +3, +2, +1 and −1, and also as the trapped hole distorts it. The elements' energies are our DFT code's too, as the chemical potentials are. The structures, the spins, the orbitals that decide which states count and the relaxation that follows a capture are VASP's. So are r²SCAN's own gap and band edges above.", "At a charge of −1, it has 5 O at 2.04 to 2.27 Å, where Bi had 7 O at 2.23 to 2.72 Å (of which 2 O are now 3.01 to 3.38 Å away), and lies 0.5 Å off the site. At a charge of +2, with one unpaired electron and 89% of the atoms' spin on two O, it has 5 O at 2.00 to 2.22 Å, where Bi had 7 O at 2.23 to 2.72 Å (of which 3 O are now 2.97 to 3.26 Å away), and lies 0.7 Å off the site, and one O atom has moved 1.7 Å off its site, and two O have formed a bond of 1.35 Å.", "At a charge of +1 it or the atoms near it can rearrange, but the best such structure that was found misses being stable by 0.29 eV where it comes nearest: it has 5 O at 2.02 to 2.24 Å, where Bi had 7 O at 2.23 to 2.72 Å (of which 3 O are now 2.96 to 3.07 Å away), and lies 0.6 Å off the site, and one O atom has moved 1.2 Å off its site, and two O have formed a bond of 1.51 Å.", "The following capture's numbers are only for information, and aren't settled, since one of its two states is never stable. At a charge of 0 the defect can capture an electron from the conduction-band bottom, which frees 3.20 eV. The atoms then move, by 5.0 amu^½ Å in mass-weighted distance, and give 1.07 eV to phonons, so the emission peaks at 2.13 eV. Of that relaxation, 0.27 eV is the correction for the cell's size, mostly for the ions' polarisation beyond it. The motion and its forces are only those within the cell. By the forces that set off that motion, the phonons' mean energy is 45 meV, and so the Huang–Rhys factor is 24. That makes the band 0.52 eV wide at half its height in the cold, and 0.62 eV at 300 K. The two states' parabolas cross 1.1 eV up, which is the classical barrier to capture without light. Any error in HSE06's gap passes into these energies. This capture is at the level (0/−1), 0.86 eV above the valence-band top and 3.20 eV below the conduction-band bottom. That isn't among the levels above, since the state at a charge of 0 misses being stable by 0.11 eV where it comes nearest. In that state the hole traps itself. 75% of its orbital is on one O, with 7% on one Zn nearby. The O's 2 bonds to Zn, of 1.88 to 2.04 Å, lengthen by between 0.02 and 0.10 Å, and its bond to Bi, of 2.11 Å, lengthens by 0.24 Å.", "A state at a charge of +3 isn't counted, since this method can't put a further, loosely held hole on the same footing as the trapped first one.", "The closed shell at a charge of +1 came out unstable beside a stable open one, from whose structure it wasn't started. So a lower form or spin of it may have been missed, and its energy and levels aren't settled.", "These numbers aren't settled, and are only for information. With the Fermi level at the valence-band top, the formation energy came out at 1.56 eV at a charge of +1.", "With the Fermi level at the valence-band top, the formation energy is 2.34 eV at a charge of 0. By these runs that charge is never stable.", "O₂ is taken as no richer than at 1000 K and 1 bar, and all else is at 0 K. With the Fermi level less than 0.86 eV below the conduction-band bottom its energy is below zero, so it would form until it had pushed the Fermi level back.", "With two or more holes, this defect may have a lower structure than the search found, since two O atoms can then bond, and not every pair was tried. So the values that this is likeliest to change aren't given, and the others are for the structures that were found.", "The remaining notes are on the crystal's structure and ground state.", "The ground state's band edges weren't searched for again with spin–orbit coupling, so its gap with that may be too wide.", "Without spin–orbit coupling, a wide gap in r²SCAN of an oxide of Bi is typically within about 10% of the measured edge of absorption."]}, "run_times": {"this_property": ["Our DFT code, r²SCAN single point, 2 runs (48 atoms): 20 s (25 k-points) and 49 s (80 k-points) on 16 vCPUs (AMD EPYC).", "Our DFT code, r²SCAN single point, 6 runs (144 atoms, 1 k-point): from 1.8 min to 8.6 min (spin-polarised, charged cell) on 4 vCPUs (Intel Xeon), summing to 27 min.", "Our DFT code, HSE06 single point with band energies (48 atoms, 12 k-points, bands at 5 k-points): 7.1 min on 32 vCPUs (AMD EPYC).", "Our DFT code, r²SCAN single point with band energies (48 atoms, 36 k-points, bands at 4 k-points): 28 s on 16 vCPUs (AMD EPYC).", "Our DFT code, r²SCAN single point with band energies (48 atoms, 36 k-points, bands at 13 k-points): 4.6 min on 4 vCPUs (Intel Xeon).", "Our DFT code, r²SCAN DFPT Γ-point phonons, permittivity and Born charges with their ground state (48 atoms, 25 k-points, further k-points of its own for the field's response): 9.5 min on 16 vCPUs (AMD EPYC).", "pydefect, finite-size charge corrections, 28 runs: 3 to 9 s each on 4 vCPUs (AMD EPYC), summing to 1.8 min.", "Its runs, timed or not, include those on the perfect crystal, and any on an element, but not those behind its hull of competing phases."]}}